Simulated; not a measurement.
{"film": "amorphous In–Ga–Zn oxide (In:Ga:Zn = 3:2:1)", "defect": "one added H", "method": "Plane-wave PAW DFT in VASP 6.6.1, with the potentials In_d, Ga_d_GW, Zn, O and H, at 450 eV, in a periodic amorphous cell of about 72 metal atoms, made self-consistent at the one k-point (¼, ¼, ¼). Each run begins with a rough one in PBEsol, which in a charged cell gives a BRMIX warning, as it starts from neutral atoms. Every run is a single point at a structure that r²SCAN relaxed in our DFT code, in a cell that a learned potential had quenched. A defect's structure is a minimum from a search about one site. It needn't be the lowest there, nor its charge the stable one. The cell has one defect for about 100 O, and a uniform background cancels any charge. Its O are matched to the perfect film's by the least movement, which also names any vacant site, and a distance from the defect is from the nearest of that site and its H. r²SCAN and LAK are meta-GGAs, and HSE06 is a screened hybrid. A shift is a core electron's binding energy, as XPS sees it, less its element's mean in the perfect cell. An initial-state shift has no hole, and is that of the depth of r²SCAN's 1s level, for the metals too. A shift with the hole comes from the cost in total energy of taking an electron from one atom's O 1s, In 3d, Ga 2p or Zn 2p shell and out of the cell, while the valence electrons relax, without spin, and the atoms and the other core electrons are held. That cost less the 1s level's depth is set against its mean over eight O, or two atoms of that metal, drawn at random from the perfect cell, and the difference is added to the initial-state shift. A defect's cell is aligned with the perfect one on the levels of the half of the atoms that lie furthest from the defect. The atoms described are any hydroxyl's O, the nearest metal to any H on metal and, where electrons are trapped, the nearby metal or pair of metals whose spheres gain most s electrons in r²SCAN. Beside an H, those must also match the metals that hold the electrons in our DFT code. If that leaves no O or no metal, the most changed one is added, which is that within 4 Å whose 1s level the defect moves most, up or down. In, Ga and Zn count as bonded to O within 2.65, 2.35 and 2.5 Å, and to H within 2.45, 2.2 and 2.25, and H to O within 1.3.", "film's_making": "The film is modelled by 8 cubic, periodic and stoichiometric cells of 174 atoms, with no surface and no hydrogen of their own. A learned potential cooled each from a melt, at 10 K/ps from 1,900 to 700 K, at no pressure. r²SCAN relaxed the cells to zero pressure, though a cube keeps a shear stress of about 1 GPa, and aged them: it put a vacancy (neutral, and +2) or a proton at each O, or a hydride beside each metal atom, relaxed, undid that and relaxed again, and kept any form that was over 0.04 eV lower with no O–O or metal–metal bond. A wider search can still find lower ones. A sputtered or ALD film isn't made so, and its structure may differ.", "known_errors": "An initial-state shift can have the wrong sign beside a defect: in our first 450 or so defects, r²SCAN's hole added 0.4 to 1.0 eV at a hydroxyl, and took 0.3 to 1.0 eV from a metal with trapped electrons, 0.2 ± 0.1 from a hydride's metal and 0.1 ± 0.2 from an O beside a vacancy. Beside a charged defect that was alone, with no free carriers, the shifts would be roughly 0.2 eV higher for each positive charge and lower for each negative one, which can be 100% of them, and that isn't added. The few drawn atoms leave the zero of the shifts with a hole unsure by about 0.04 eV, or 8% of a shift of 0.5 eV. In five defects' cells, a cutoff of 600 eV or four k-points moved r²SCAN's shifts by at most 0.01 eV, or 2% of their mean size. Between gases, such shifts were within about 5% of those of PySCF with all electrons, though each metal had only two or three gases. No larger cell was tried, and no second code has repeated a film.", "lab_check": "Against hydroxyls' measured O 1s shifts in eight crystalline hydroxides and oxyhydroxides, r²SCAN's were 14% (0.16 eV) off on average, mostly too small, which passes our bar of 25%. LAK's and HSE06's were 12% off. In amorphous InGaZnO₄, ZnGa₂O₄ and ZnAl₂O₄, seven separations of O 1s from a metal's line, less the same in that metal's own oxide, were 92% (0.23 eV) off in r²SCAN, which misses that bar, though the sources themselves scatter by 0.1 to 0.3 eV. The shifts of metal–metal bonds in GaSe and InSe had the right sign and were 33% too small, but are too few for a test. No shift at a vacancy or a hydride was checked.", "series": "XPS shifts: added H atoms in amorphous In–Ga–Zn oxide (In:Ga:Zn = 3:2:1)", "cell": {"name": "cell 8, site 85", "atoms_with_no_defect": "In36 Ga24 Zn12 O102", "side_Å": 13.08, "film's_density_g/cm³": 6.15}, "charge": "−1", "hydrogen_is": "a hydroxyl", "atoms_within_4_Å_of_the_defect_or_described_below,_by_their_numbers_in_this_cell,_xyz_in_Å": "H 174: 0.00 0.00 0.00; O 157: 0.93 -0.26 -0.13; O 76: -0.27 -0.11 2.37; O 87: -1.32 2.06 0.48; In 3: 0.65 -2.27 -1.00; Ga 57: -0.15 1.72 1.90; O 102: -1.49 -2.10 0.29; In 10: 0.66 0.97 -2.35; In 34: 1.56 -1.07 1.83; O 72: -0.23 -1.08 -2.53; Ga 51: -1.80 -1.17 1.88; O 137: 1.62 2.23 1.66; O 85: 0.98 -2.93 1.05; O 91: -3.07 0.13 1.72; O 128: -2.66 0.87 -2.15; Zn 67: 3.26 1.54 0.75; O 147: 3.43 -0.36 1.38; Ga 54: -3.19 1.83 0.82; In 2: -2.44 -1.12 -2.75; O 153: 2.80 -2.49 -1.00", "about_this_form": ["In r²SCAN this form's highest filled level lies over the conduction edge or within 0.3 eV of it, so in a larger cell the band may take its electrons.", "Its H is bonded as at charge +1, and metals nearby trap the two further electrons. Except in Ga-rich films with no In, such forms nearly always lie over their site's form at +1 in HSE06, even with the Fermi level at the conduction edge."], "atoms": [{"line": "O 1s of atom 157", "is": "a hydroxyl's O", "neighbours_(and_how_many_O_each_metal_has)": "In at 2.21 Å (6 O), In at 2.22 Å (5 O), In at 2.55 Å (4 O); H at 0.969 Å", "from_the_defect_Å": 0.97, "in_the_perfect_film": "In at 2.06 Å (5 O), In at 2.17 Å (6 O), In at 2.26 Å (5 O)", "moved_from_there_Å": 0.21, "initial-state_shift_in_r²SCAN_eV": 0.59, "of_which_the_change_from_the_perfect_film_eV": 1.0, "shift_with_the_hole_eV": {"r²SCAN": 0.92, "LAK": 1.01, "HSE06": 0.87}}, {"line": "In 3d of atom 10", "is": "a metal with a share of the trapped electrons", "neighbours": "O at 2.15, 2.25, 2.37 and 2.55 Å; nearest metal In at 3.16 Å", "from_the_defect_Å": 2.63, "in_the_perfect_film": "O at 2.06, 2.10, 2.13, 2.18 and 2.46 Å; nearest metal In at 3.11 Å", "moved_from_there_Å": 1.42, "s_electrons_gained_in_r²SCAN": 0.21, "initial-state_shift_in_r²SCAN_eV": 0.26, "of_which_the_change_from_the_perfect_film_eV": -0.18, "shift_with_the_hole_eV": {"r²SCAN": -0.7, "LAK": -0.7, "HSE06": -0.83}}], "other_atoms_within_4_Å": {"columns": "the atom (and its neighbours), its distance from the defect in Å, its initial-state shift in r²SCAN, and the change in that from the perfect film, in eV", "rows": ["O 76 (InGa2) 2.38 0.53 0.03", "O 87 (InGa2, was In2Ga2) 2.50 0.69 -0.67", "In 3 (6 O) 2.56 -0.25 0.15", "Ga 57 (4 O) 2.57 0.25 -0.20", "O 102 (In3Ga) 2.59 -0.31 0.12", "In 34 (5 O) 2.64 -0.05 0.08", "O 72 (In4) 2.77 -0.03 0.15", "Ga 51 (4 O) 2.85 0.20 0.06", "O 137 (Ga2Zn) 3.22 0.19 -0.14", "O 85 (In4) 3.26 -0.01 0.07", "O 91 (InGa2) 3.52 -0.02 -0.08", "O 128 (In3, was In4) 3.53 -0.35 -0.61", "Zn 67 (4 O) 3.68 0.33 0.03", "O 147 (In3Zn) 3.71 0.23 -0.03", "Ga 54 (5 O) 3.77 0.19 -0.28", "In 2 (5 O, was 6 O) 3.84 -0.19 -0.27", "O 153 (In3, was In4) 3.88 -0.46 -0.04"]}, "initial-state_shifts_in_r²SCAN_of_the_cell's_101_O_other_than_a_hydroxyl's": {"mean_change_from_the_perfect_film_of_the_10_within_4_Å_eV": -0.12, "greatest_eV": {"here": 1.02, "at_the_same_sites_in_the_perfect_film": 1.36}, "number_over_+0.8_eV": {"here": 1, "at_the_same_sites_in_the_perfect_film": 2}}, "rough_addition_to_the_shifts_beside_the_defect_if_it_were_alone,_with_no_background_or_free_carriers,_as_a_point_charge_in_the_film's_calculated_static_permittivity_eV": -0.18, "mean_seconds_for_one_hole_on_16_vCPUs,_with_the_last_two_starting_from_r²SCAN's_orbitals": {"the start in PBEsol": 314, "r²SCAN": 591, "LAK": 755, "HSE06": 3312}, "run_times": ["r²SCAN ground state, with core levels and field gradients, in VASP, 2 runs (174 to 175 atoms): 612 to 703 s each on 16 vCPUs (AMD EPYC, Intel Xeon).", "single points with a core hole in r²SCAN, then LAK, then HSE06, in VASP, 2 runs (175 atoms): 3,236 to 6,713 s each on 16 vCPUs (AMD EPYC).", "LAK ground state, with core levels and field gradients, in VASP (175 atoms): 856 s on 16 vCPUs (Intel Xeon).", "HSE06 ground state, with core levels and field gradients, in VASP (175 atoms): 2,981 s on 16 vCPUs (Intel Xeon)."]}